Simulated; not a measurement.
{"formula": "Cs4Pm3YS8", "space_group": "R-3m", "property": "band gap", "method": {"name": "HSE06, without phonons or spin–orbit coupling", "program": "our DFT code", "known_error": "In our tests on six semiconductors with 4f electrons in the core, HSE06's gap was narrower than the measured one, mostly an edge of absorption, by 0.35 eV on average and by up to 0.6."}, "notes": ["Whether the gap is direct is left open, since the calculated cell is nearly 4 copies of a smaller one, whose bands it folds together.", "Real 4f levels can lie within the gap, and absorb light below it.", "The remaining notes are on the crystal's structure and ground state.", "Pm is calculated as trivalent, with its 4f electrons held in the core, so their moment and levels are left out. Its PAW file is pslibrary's, regenerated with an added f projector that was set by agreement with VASP."], "values": {"band_gap_eV": 3.0, "gap_type": null, "least_direct_gap_eV": null}, "structure": {"cell": {"a": 8.293, "c": 24.134}, "sites": [["Cs", "3a", 0, 0, 0], ["Cs", "9e", 0.5, 0, 0], ["Pm", "9d", 0.5, 0, 0.5], ["Y", "3b", 0, 0, 0.5], ["S", "6c", 0, 0, 0.2294], ["S", "18h", 0.1637, 0.8363, 0.5619]], "relaxed_in": "r²SCAN+rVV10", "starting_structure": "a calculated one from the Alexandria database"}, "ground_state": {"method": "r²SCAN+rVV10", "program": "our DFT code", "energy_above_hull_meV_per_atom": 5, "band_gap_eV": 2.4, "magnetic_order_without_4f_moments": "none"}, "run_times": {"this_property": ["Our DFT code, HSE06 single point with band energies (16 atoms, 25 k-points, bands at 3 k-points): 2.7 min on 16 vCPUs (Intel Xeon)."]}}